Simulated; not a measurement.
{"formula": "ScSi4B18C", "space_group": "C2/m", "property": "Seebeck coefficient against doping and temperature", "of": {"carriers": "holes"}, "method": {"name": "Boltzmann equation at a constant relaxation time, on HSE06's bands with spin–orbit coupling, as our own script fitted them to its levels and r²SCAN's", "program": "The DFT code and BoltzTraP2 26.3.1", "known_error": "In our only tests with gaps over 1 eV in r²SCAN, on three oxides and TiCoSb, whose gaps reach 2.2 eV, it fell short of all 14 measured coefficients, typically by a third."}, "notes": ["BoltzTraP2 interpolated the bands from 349 k-points that symmetry leaves distinct, and misses further points near the edges by about 3 meV.", "Each mass is that of one parabolic band with as many holes and the same conductivity or Seebeck coefficient.", "The values without an axis are for grains of all orientations side by side. In so low a symmetry the axes are the conductivity's principal ones, which are found anew at each doping and temperature.", "While one sign of carrier conducts, the coefficient depends on how the relaxation time changes with energy, and not on its length. The second set of values has scattering in proportion to the density of states, which in doped crystals missed measurements by more, nearly always falling short, and sometimes had the wrong sign.", "The highest power factor is sought among the dopings of 10¹⁷ to 10²¹ per cm³ that give the coefficient the carriers' own sign, and leave the Fermi level within 0.5 eV of the gap.", "Doping only moves the Fermi level in the static crystal's bands, which is crude at 10²¹ per cm³. Phonon drag and polarons are left out, and whether the crystal can be so doped or so heated isn't calculated.", "The remaining notes are on the crystal's structure and ground state.", "In an intermetallic compound, boride, carbide or silicide of a transition metal, the gap in r²SCAN can be too wide as well as too narrow."], "caution": "Some of these results are doubtful; see the notes after them.", "values": {"seebeck_coefficient_microvolt_per_K": null}, "structure": {"cell": {"a": 12.193, "b": 9.961, "c": 7.83, "beta": 104.95}, "sites": [["Sc", "4e", 0.25, 0.25, 0], ["Si", "4i", 0.0715, 0, 0.9273], ["Si", "4i", 0.2357, 0, 0.1572], ["Si", "8j", 0.0403, 0.1932, 0.7575], ["B", "4i", 0.376, 0, 0.0627], ["B", "4i", 0.4881, 0, 0.7694], ["B", "8j", 0.035, 0.356, 0.9135], ["B", "8j", 0.1101, 0.41, 0.1265], ["B", "8j", 0.118, 0.2045, 0.393], ["B", "8j", 0.142, 0.3705, 0.4881], ["B", "8j", 0.1574, 0.2192, 0.6246], ["B", "8j", 0.1972, 0.3235, 0.3007], ["B", "8j", 0.2117, 0.0851, 0.5219], ["B", "8j", 0.2386, 0.1537, 0.325], ["C", "4i", 0.4482, 0, 0.5509]], "relaxed_in": "r²SCAN", "starting_structure": "a guess, made by putting other elements into another crystal's structure, and relaxing or resizing it with learned potentials"}, "ground_state": {"method": "r²SCAN", "program": "dft", "energy_above_hull_meV_per_atom": 0, "magnetic_order": "none"}, "notes_on_the_results": {"notes": ["The interpolation puts a band edge 64 meV beyond every calculated level, which is more than our check allows. So the figures are only a guide, and aren't counted as this crystal's values.", "The bands are r²SCAN's, corrected by a fit to HSE06's own levels at 34 k-points. Near the edges the fit misses a point that is left out of it by about 6 meV, on average.", "The bands have a gap of 1.58 eV, against a gap of 1.12 eV in r²SCAN with spin–orbit coupling.", "Within 0.3 eV of their top, the valence bands have maxima at the zone-boundary point k = (1, 0, 0) (one valley), at a point near k = (0.54, 0, −0.23) (2 valleys, 0.06 eV lower), at a point near k = (0, 0.21, 0) (2 valleys, 0.12 eV lower), at a point near k = (0.54, 0, −0.33) (2 valleys, 0.13 eV lower) and further off at other points. Here k is in the reciprocal axes of the conventional cell. Valleys with a barrier of under 15 meV between them count as one.", "The undoped values hang on the gap, and the coefficient above all on the assumption that electrons and holes have the same relaxation time. At 900 K they hold only for a perfect crystal, since a real one's defects can outnumber so few carriers. At 300 and 600 K the gap is too wide for the sums to give them."]}, "run_times": {"this_property": ["r²SCAN+SOC single point with band energies, 9 runs (48 atoms, 24 k-points): from 15 s (bands at 5 k-points) to 2.3 min (bands at 54 k-points) on 16 vCPUs, summing to 7.5 min.", "Gaussian-process model of a hybrid's correction to the bands, 3 runs: 2 to 3 s each on 4 vCPUs (AMD EPYC), summing to 7 s.", "HSE06+SOC single point with band energies, 3 runs (48 atoms, 9 k-points, light settings): from 2.5 min (bands at 9 k-points) to 2.8 min (bands at 12 k-points) on 32 vCPUs (Intel Xeon), summing to 7.8 min.", "BoltzTraP2, band interpolation and Boltzmann transport (48 atoms, 17 bands, 349 irreducible k-points): 6 s on 4 vCPUs (AMD EPYC).", "BoltzTraP2, band interpolation and search for valleys (48 atoms, 17 bands, 349 irreducible k-points): 3 s on 4 vCPUs (AMD EPYC).", "Together these used 6.2 vCPU-hours."]}}